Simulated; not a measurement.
{"formula": "C12H7Cl3", "space_group": "P-1", "property": "spin–orbit splittings at the band edges", "method": {"name": "r²SCAN with spin–orbit coupling", "program": "dft", "known_error": "In our tests on 11 semiconductors with no atom heavier than tellurium, r²SCAN's split-off energies were typically 5% under the measured ones (in Carrier and Wei, arXiv:cond-mat/0403409), while its gaps are usually too narrow, and its spin splittings have had only one test against measurement (Sakano et al., arXiv:1205.3005)."}, "notes": ["The bands, and so the gap, were made self-consistent with spin–orbit coupling, with no atom moved.", "The crystal has an inversion, which with time reversal keeps every level twofold, so no band's spins are split.", "Coordinates of k are in the reciprocal axes of the conventional cell.", "The remaining notes are on the crystal's structure and ground state.", "In a crystal of molecules, the gap in r²SCAN+rVV10 was typically 35 to 45% narrower than by G₀W₀ in our tests."], "values": {"r²SCAN_gap_without_the_coupling_eV": 3.24, "r²SCAN_gap_with_the_coupling_eV": 3.24, "valence_top_at": "zone-boundary point k = (0, 0.5, 0)", "conduction_bottom_at": "zone-boundary point k = (0.5, 0, −0.5)", "valence_spin_splitting_meV": 0, "valence_spin_splitting_coefficient_α_eV_Å": 0, "conduction_spin_splitting_meV": 0, "conduction_spin_splitting_coefficient_α_eV_Å": 0}, "structure": {"cell": {"a": 3.771, "b": 11.356, "c": 12.99, "alpha": 109.76, "beta": 93.7, "gamma": 98.73}, "sites": [["C", "2i", -0.0053, 0.0555, 0.2018], ["C", "2i", 0.0405, 0.7055, 0.8674], ["C", "2i", 0.0447, 0.2886, 0.2373], ["C", "2i", 0.0563, 0.8243, 0.7315], ["C", "2i", 0.072, 0.0473, 0.7629], ["C", "2i", 0.0831, 0.402, 0.1078], ["C", "2i", 0.1771, 0.8101, 0.6292], ["C", "2i", 0.1922, 0.0323, 0.661], ["C", "2i", 0.2448, 0.9132, 0.5941], ["C", "2i", 0.2505, 0.3986, 0.3167], ["C", "2i", 0.2933, 0.5085, 0.1878], ["C", "2i", 0.3739, 0.5071, 0.2935], ["H", "2i", 0.015, 0.4028, 0.026], ["H", "2i", 0.0211, 0.1389, 0.8145], ["H", "2i", 0.0988, 0.0434, 0.1239], ["H", "2i", 0.2216, 0.7177, 0.5771], ["H", "2i", 0.244, 0.1133, 0.6342], ["H", "2i", 0.3224, 0.3982, 0.3986], ["H", "2i", 0.3408, 0.9002, 0.5148], ["Cl", "2i", 0.3149, 0.8312, 0.9719], ["Cl", "2i", 0.3684, 0.3621, 0.604], ["Cl", "2i", 0.4513, 0.6401, 0.1548]], "relaxed_in": "r²SCAN+rVV10", "starting_structure": "a measured one from the Crystallography Open Database"}, "ground_state": {"method": "r²SCAN+rVV10", "program": "dft", "energy_above_hull_meV_per_atom": 193, "magnetic_order": "none"}, "notes_on_the_results": {"notes": ["Without the coupling, neither edge is a threefold level that lies clear of the other bands, so no split-off energy is given."]}, "run_times": {"this_property": ["r²SCAN single point, 2 runs (44 atoms): 8 s (20 k-points) and 10 s (90 k-points) on 16 vCPUs (AMD EPYC).", "r²SCAN single point with band energies, 3 runs (44 atoms, 20 k-points): from 8 s (bands at 15 k-points) to 17 s (bands at 51 k-points) on 16 vCPUs (AMD EPYC), summing to 36 s.", "r²SCAN+SOC single point with band energies (44 atoms, 20 k-points, with a search for the band edges over many further k-points): 22 s on 16 vCPUs (AMD EPYC).", "Together these used 20 vCPU-minutes."]}}